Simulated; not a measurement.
{"formula": "Gd3Al2", "space_group": "P4_2/mnm", "property": "electric field gradients and quadrupole couplings", "method": {"name": "r²SCAN", "program": "dft", "known_error": "In our tests on 74 crystals, none a known magnet or with a U, 83 quadrupole couplings lay typically 10% from the measured ones, but small ones can be far off, and in four salts with nearly degenerate d orbitals Fe's Mössbauer splittings were mostly 1.6 to 3 times too large."}, "notes": ["The gradients are for atoms at rest. Vzz is the tensor's principal value of largest size. A coupling is the size of eQVzz/h, for the isotope's tabulated quadrupole moment Q (Stone, IAEA, INDC(NDS)-0833, 2021). A site's number counts its element's sites in the structure's order.", "Spin–orbit coupling is left out, which can move the gradients at and beside Gd. In our tests it moved some heavy elements' by next to nothing, and Bi's in Bi₂Se₃ by over half.", "The gradient at Gd1, Gd2 and Gd3 is less sure than the known error says: in our tests on three metals, Gd's was 0.4 to 1.6 times the measured one.", "The gradients are those of the magnetic state, whose order, uneven filling of the orbitals or slight distortion can give a site a gradient or an asymmetry that the structure's symmetry forbids. Where it makes a site's atoms differ, the largest is given. An NQR line leaves out the hyperfine field of that order, which would split it.", "The remaining notes are on the crystal's structure and ground state.", "r²SCAN can choose the wrong magnetic order in a metal."], "caution": "The crystal's structure or ground state is in some doubt; see the notes after the results.", "structure": {"cell": {"a": 8.37, "c": 7.574}, "sites": [["Gd", "4d", 0, 0.5, 0.25], ["Gd", "4f", 0.1493, 0.1493, 0], ["Gd", "4g", 0.2887, 0.7113, 0], ["Al", "8j", 0.3842, 0.3842, 0.1872]], "relaxed_in": "r²SCAN", "starting_structure": "a calculated one from the Open Quantum Materials Database"}, "values": {"sites": {"Gd1": {"Vzz_1e21_V_per_m2": 5.17, "asymmetry": 0.0, "isotope": "155Gd", "quadrupole_coupling_size_MHz": 159, "highest_NQR_line_MHz": 79.4}, "Gd2": {"Vzz_1e21_V_per_m2": 4.98, "asymmetry": 0.62, "isotope": "155Gd", "quadrupole_coupling_size_MHz": 153, "highest_NQR_line_MHz": 81.2}, "Gd3": {"Vzz_1e21_V_per_m2": 11.1, "asymmetry": 0.41, "isotope": "155Gd", "quadrupole_coupling_size_MHz": 341, "highest_NQR_line_MHz": 175}, "Al": {"Vzz_1e21_V_per_m2": 0.55, "asymmetry": 0.54, "Vzz_axis": "at 74° to its shortest bond (to Al)", "isotope": "27Al", "quadrupole_coupling_size_MHz": 1.96, "highest_NQR_line_MHz": 0.559}}}, "ground_state": {"method": "r²SCAN", "program": "dft", "energy_above_hull_meV_per_atom": 0, "magnetic_order": "ferromagnetic"}, "notes_on_the_results": {"notes": ["By Löwdin's projections, Al's p orbital along the axis of Vzz holds 0.76 electrons, and the two across it 0.83 each on average. These counts move charge from anions to cations, so they compare only between sites with like neighbours, and to about 0.03 electron. In our tests an imbalance of under 0.2 electron followed the gradient poorly.", "At Gd1, Gd2 and Gd3, a coarser mesh of k-points may change the gradient by up to a quarter, or by 0.04 × 10²¹ V/m² where it is small.", "The remaining notes are on the crystal's structure and ground state.", "Learned potentials relaxed some other structures of this formula and put them higher, and DFT didn't calculate them, so one may still be lower."]}, "run_times": {"this_property": ["r²SCAN single point with electric field gradients, 2 runs (20 atoms, spin-polarised): 66 s (180 k-points) and 1.9 min (360 k-points) on 16 vCPUs (AMD EPYC).", "r²SCAN single point (20 atoms, 180 k-points, spin-polarised): 92 s on 16 vCPUs (AMD EPYC).", "Together these used 73 vCPU-minutes."]}}